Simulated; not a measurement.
{"formula": "Ba4NiO6", "space_group": "R-3c", "property": "refractive index and optical absorption", "method": {"name": "r²SCAN+U by independent particles, moved to HSE06's gap, without excitons, local fields, phonons or spin–orbit coupling", "program": "dft"}, "notes": ["The onsets share the error of HSE06's gap. In our tests on eight compounds of Cr, Fe, Co or Ni without moments, HSE06's gap was always wider than the measured one, by 0.5 to 2.3 eV, about as much as it lay above plain r²SCAN's.", "The remaining notes are on the crystal's structure and ground state.", "In a compound of low-spin Fe, Co or Ni without moments, the gap in r²SCAN+U can be too wide as well as too narrow."], "caution": "Some of these results are doubtful; see the notes after them.", "values": {"refractive_index_at_long_wavelengths": 2.22, "electronic_permittivity": 4.91, "refractive_index_at_589_nm": 2.4, "refractive_index_at_589_nm_by_polarisation": {"across c": 2.4, "along c": 2.42}, "birefringence_at_long_wavelengths": 0.013, "birefringence_at_589_nm": 0.022, "abbe_number": null, "onset_of_direct_absorption_at_1_per_μm_eV": 2.67, "onset_above_band_gap_eV": 0.15, "onset_of_direct_absorption_at_10_per_μm_eV": 2.88, "direct_absorption_at_589_nm_per_μm": 0, "efficiency_of_an_ideal_solar_cell_0.5_μm_thick_by_direct_absorption_percent": 9.5}, "structure": {"cell": {"a": 10.082, "c": 12.657}, "sites": [["Ba", "6a", 0, 0, 0.25], ["Ba", "18e", 0.3706, 0, 0.25], ["Ni", "6b", 0, 0, 0], ["O", "36f", 0.0187, 0.1688, 0.4105]], "relaxed_in": "r²SCAN+U (U = 2.4 eV on Ni)", "starting_structure": "a guess, made by putting other elements into another crystal's structure, and relaxing or resizing it with learned potentials"}, "ground_state": {"method": "r²SCAN+U", "program": "dft", "energy_above_hull_meV_per_atom": 57, "magnetic_order": "none"}, "notes_on_the_results": {"notes": ["The shift to HSE06's gap, of 1.13 eV, is probably set by d or f levels. It would then be false for the other transitions, and this spectrum far from the real one.", "Every transition is moved up by 1.13 eV, which makes the least direct gap 2.52 eV, as in HSE06. That is also its band gap.", "The transition across r²SCAN+U's least direct gap, at Γ, is weak: its Kane energy 2|p|²/m is 0.03 eV, as a mean over polarisations (0.04 across c and 0.00 along c). That is summed over the 2 transitions within about 0.03 eV of the lowest. The first transition at that point whose mean Kane energy is 1 eV or more lies 2.11 eV higher.", "The polarisations' onsets lie close together: their spread, from where one reaches 1 per μm to where all do, is 0.05 eV.", "Up to 10 eV, the mean ε₂, smoothed, has peaks of 4.5 at 3.4 eV, 9.8 at 5.3 eV and 1.7 at 6.3 eV.", "The mean index rises by 0.2621 from 656 to 486 nm, for an Abbe number of 5.4, which doesn't count, since the crystal absorbs at or near those wavelengths.", "Sunlight (AM1.5G) offers 6.0 mA/cm² above the band gap of 2.51 eV, of which a film 500 nm thick on a mirror, with no reflection at its front, absorbs 4.7. With only the radiative loss of a perfect absorber with that gap, a film's efficiency would be 9.5%.", "If this gap lies between the filled and the empty d levels of Ni, HSE06 may overstate it, since in pyrite it sets such levels over 1 eV farther apart than GW does (Zhang and Jiang, 2021, Front. Chem. 9, 747972). The onsets would then be too high, and the index too low."], "on_the_method": {"known_error": "In our test on pyrite, in which so large a shift was set by d levels, this method put the edge of absorption over 1 eV too high."}}, "run_times": {"this_property": ["HSE06 single point with band energies (22 atoms, 54 k-points, bands at 3 k-points): 47 s on 16 vCPUs (AMD EPYC).", "r²SCAN+U single point with independent-particle optics, 2 runs (22 atoms, 108 k-points): 35 s (1 k-point for the optics, 80 empty bands) and 30 min (125 empty bands) on 4 vCPUs (AMD EPYC).", "Together these used 2.3 vCPU-hours."]}}